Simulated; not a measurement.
{"material": "Cr₃Si on 4H-SiC(000-1)", "family": "contacts to silicon carbide", "design": {"semiconductor": "4H-SiC", "face": "(000-1)", "contact": "Cr3Si"}, "name": "Cr₃Si on 4H-SiC(000-1)", "semiconductor": "4H-SiC", "semiconductor_face": "(000-1)", "contact": "Cr3Si", "contact_structure": "A15", "contact_space_group": "Pm-3n", "spin": "none, so any magnetic order is left out", "terminating_element": null, "segregated_element": null, "method": "Periodic cells of alternating semiconductor and contact, each with two interfaces and its own orientation of the contact, which takes the strain. The learned potential PET-MAD chose each cell's endings and arrangement. Our DFT code then relaxed all but the semiconductor's middle in r²SCAN (PAW, 480 eV). A barrier joins r²SCAN's Fermi level to the bulk's HSE06 band edges through the electrostatic potential in that middle, with spin–orbit coupling in the valence edge. It is the named face's, and the interface energy is the mean of that face's and the opposite one's. The interface energy is against the bulk semiconductor and the strained contact, whose strain energy is the learned potential's, at the chemical potentials given, which are in the middle of any range that is left free, and against the pure element for any added atoms. That with no reservoir has each cell at the potentials that favour it least, of those that the two crystals allow. A relaxation has settled once its forces are under 0.12 eV/Å and the next step promises under 0.03 eV, or once they are under 0.35 eV/Å and two steps have gained under 0.03 eV.", "check_against_measurements": {"summary": "This method failed its comparison with measurements on such contacts. Against 8 published barriers of cleanly laid or reacted contacts on bare 6H-SiC, it was 0.39 eV off (root mean square), and 0.18 eV too high on average. Seven more, on oxygen-covered 3C-SiC, were 0.71 eV too low. Over all 15, the difference between two contacts was 0.51 eV off, which is worse than the 0.41 eV of predicting none, and had the right sign in only 12 of 23 pairs that differ by 0.2 eV or more. Most compounds, and interface energies, are unchecked. The calculated gaps are 0.11 to 0.14 eV under the measured ones in Hara's thesis (Kyoto University). So these values are this method's, and aren't known to be a real contact's.", "properties": {}}, "notes": ["with one cell, the barrier is that of the arrangement found, and another search could give a different one", "on this polar face the barrier is rough, as the potential's slope in the semiconductor's middle is followed in a straight line to the face", "every interface is clean and at 0 K; the search lets the outer 3 to 4 Å of each crystal mix, which for a reactive metal can take up most or all of the contact, as that may be only 11 Å thick", "the search is short and can miss the lowest arrangement, and the barriers have no image lowering or band bending", "the k-mesh is shifted to leave out the zone's centre, so states at a band's very edge aren't sampled; a negative barrier means that the Fermi level lies in the band, and its size is rough", "VASP supplied the band edges' small steps from the k-mesh to the true extrema, and the spin–orbit shift", "the search could add or remove outer atoms, so the element that meets the contact needn't be the one that usually ends this face"], "electron_barrier_eV": 1.18, "hole_barrier_eV": 1.95, "hse06_band_gap_eV": 3.14, "interface_energy_J_per_m2": 2.67, "interface_energy_with_no_reservoir_J_per_m2": 3.05, "values_are": "means over the cells", "cells_without_a_result": 0, "barrier_standard_error_eV": 0.27, "barrier_standard_error_is": "from the 0.27 eV by which such a contact's cells usually scatter", "chemical_potentials_against_the_elements_eV": {"Si": -0.36, "C": -0.36, "Cr": -0.35}, "cells": [{"contact_face": "(111)", "contact_strains_percent": [-2.9, -2.9], "area_angstrom2": 32.8, "formula": "C33Cr29Si47", "electron_barrier_eV": 1.18, "hole_barrier_eV": 1.95, "interface_energy_J_per_m2": 2.67, "rough_electron_barrier_at_the_opposite_face_eV": 1.54, "k_mesh": [6, 6, 1], "largest_force_eV_per_angstrom": 0.06, "relaxation_settled": true, "thickest_mixed_layer_angstrom": 0.0, "contact_atoms": 39, "contact_atoms_over_3.6_angstrom_from_the_semiconductors": 21, "structure_from_the_learned_potential": {"lattice_angstrom": [[6.152, 0.0, 0.0], [3.076, 5.327, 0.0], [-1.453, -0.098, 35.588]], "species": ["Si", "Cr", "Cr", "Cr", "Si", "Cr", "Cr", "Cr", "Si", "Si", "Cr", "Cr", "C", "Si", "Si", "Si", "Si", "C", "C", "C", "C", "Si", "Si", "Si", "Si", "C", "C", "C", "C", "Si", "Si", "Si", "Si", "C", "C", "C", "C", "Si", "Si", "Si", "Si", "C", "C", "C", "C", "Si", "Si", "Si", "Si", "C", "C", "C", "C", "Si", "Si", "Si", "Si", "C", "C", "C", "C", "Si", "Si", "Si", "Si", "C", "C", "C", "C", "Si", "Si", "Si", "Si", "C", "C", "C", "C", "Si", "Si", "Si", "Si", "Si", "Cr", "Cr", "Cr", "Si", "Cr", "Cr", "Cr", "Si", "Cr", "Cr", "Cr", "Si", "Cr", "Cr", "Cr", "Si", "Cr", "Cr", "Cr", "Si", "Cr", "Cr", "Cr", "Si", "Cr", "Cr", "Cr"], "cartesian_positions_angstrom": [[4.531, 1.876, -15.716], [6.858, 2.314, -15.073], [2.969, 3.635, -15.052], [6.829, 4.964, -15.054], [1.409, 0.106, -14.42], [5.296, 3.239, -13.813], [3.081, 1.851, -13.689], [5.275, 0.612, -13.672], [7.632, 3.55, -13.067], [5.955, 5.18, -12.55], [3.666, 4.055, -12.398], [0.759, 1.333, -12.383], [4.703, 2.197, -12.307], [4.664, 2.562, -10.44], [7.654, 2.704, -10.424], [6.152, 0.049, -10.38], [6.142, 5.298, -10.285], [3.108, 3.542, -9.91], [1.54, 0.932, -9.751], [6.128, 3.524, -9.724], [4.601, 0.847, -9.706], [3.09, 3.557, -7.923], [1.532, 0.915, -7.858], [6.148, 3.54, -7.854], [4.613, 0.88, -7.842], [4.61, 4.45, -7.27], [3.079, 1.792, -7.262], [7.699, 4.423, -7.264], [6.144, 1.774, -7.23], [3.076, 1.784, -5.354], [4.611, 4.443, -5.358], [6.15, 1.777, -5.342], [7.695, 4.434, -5.356], [4.611, 0.885, -4.727], [6.15, 3.555, -4.727], [1.54, 0.89, -4.726], [3.078, 3.554, -4.722], [4.614, 0.888, -2.832], [6.152, 3.552, -2.832], [1.538, 0.888, -2.832], [3.076, 3.552, -2.832], [0.0, 0.0, -2.209], [7.69, 2.664, -2.209], [6.152, 5.327, -2.209], [4.614, 2.664, -2.209], [0.0, 0.0, -0.315], [7.69, 2.664, -0.315], [6.152, 5.327, -0.315], [4.614, 2.664, -0.315], [4.614, 0.888, 0.315], [6.152, 3.552, 0.315], [1.538, 0.888, 0.315], [3.076, 3.552, 0.315], [4.614, 0.888, 2.203], [6.152, 3.552, 2.203], [1.538, 0.888, 2.203], [3.076, 3.552, 2.203], [3.076, 1.776, 2.826], [4.614, 4.44, 2.826], [6.152, 1.776, 2.826], [7.69, 4.44, 2.826], [3.076, 1.775, 4.699], [4.626, 4.446, 4.727], [6.139, 1.783, 4.727], [7.689, 4.424, 4.727], [4.592, 0.874, 5.338], [6.151, 3.551, 5.408], [1.537, 0.912, 5.339], [3.097, 3.539, 5.339], [4.562, 0.849, 7.212], [1.532, 0.948, 7.213], [3.132, 3.522, 7.214], [6.151, 3.549, 7.344], [-0.0, -0.003, 7.716], [2.98, 0.021, 7.914], [4.642, 2.566, 7.913], [1.604, 2.733, 7.914], [0.001, 0.001, 9.533], [2.637, 0.288, 9.832], [4.589, 2.133, 9.833], [2.013, 2.904, 9.834], [6.154, 3.551, 10.887], [0.874, 1.303, 11.234], [4.588, 0.098, 11.234], [3.775, 3.922, 11.235], [3.078, 1.774, 12.063], [7.708, 3.567, 12.689], [5.395, 2.196, 12.689], [5.364, 4.884, 12.691], [0.003, -0.002, 13.239], [3.852, 0.444, 13.98], [3.841, 3.107, 13.98], [1.541, 1.765, 13.981], [6.154, 3.548, 14.625], [1.524, -0.006, 15.277], [5.396, 1.316, 15.277], [2.314, 4.008, 15.277], [3.079, 1.773, 15.943], [6.918, 4.873, 16.596], [4.624, 3.547, 16.595], [6.919, 2.22, 16.595], [-0.0, -0.002, 17.253], [4.61, 1.774, 17.907], [2.31, 3.1, 17.907], [2.315, 0.444, 17.91], [6.153, 3.548, 18.558], [0.774, 1.318, 19.221], [4.608, -0.002, 19.226], [3.843, 4.002, 19.208]]}, "structure_relaxed_in_r2scan": {"lattice_angstrom": [[6.152, 0.0, 0.0], [3.076, 5.327, 0.0], [-1.349, -0.266, 35.755]], "species": ["Si", "Cr", "Cr", "Cr", "Si", "Cr", "Cr", "Cr", "Si", "Si", "Cr", "Cr", "C", "Si", "Si", "Si", "Si", "C", "C", "C", "C", "Si", "Si", "Si", "Si", "C", "C", "C", "C", "Si", "Si", "Si", "Si", "C", "C", "C", "C", "Si", "Si", "Si", "Si", "C", "C", "C", "C", "Si", "Si", "Si", "Si", "C", "C", "C", "C", "Si", "Si", "Si", "Si", "C", "C", "C", "C", "Si", "Si", "Si", "Si", "C", "C", "C", "C", "Si", "Si", "Si", "Si", "C", "C", "C", "C", "Si", "Si", "Si", "Si", "Si", "Cr", "Cr", "Cr", "Si", "Cr", "Cr", "Cr", "Si", "Cr", "Cr", "Cr", "Si", "Cr", "Cr", "Cr", "Si", "Cr", "Cr", "Cr", "Si", "Cr", "Cr", "Cr", "Si", "Cr", "Cr", "Cr"], "cartesian_positions_angstrom": [[4.422, 2.052, -15.855], [6.743, 2.498, -15.238], [2.873, 3.803, -15.2], [6.717, 5.158, -15.189], [1.312, 0.282, -14.582], [5.187, 3.409, -13.924], [2.977, 2.011, -13.788], [5.144, 0.791, -13.805], [7.527, 3.741, -13.235], [5.839, 5.355, -12.574], [3.584, 4.313, -12.597], [0.648, 1.521, -12.597], [4.626, 2.386, -12.392], [4.608, 2.607, -10.494], [7.607, 2.627, -10.455], [6.202, 0.102, -10.417], [6.153, 5.302, -10.286], [3.054, 3.556, -9.921], [1.573, 0.899, -9.665], [6.106, 3.517, -9.752], [4.621, 0.885, -9.747], [3.071, 3.56, -7.936], [1.547, 0.902, -7.824], [6.134, 3.536, -7.874], [4.62, 0.894, -7.869], [4.6, 4.437, -7.252], [3.088, 1.799, -7.246], [7.684, 4.435, -7.273], [6.149, 1.775, -7.222], [3.082, 1.789, -5.353], [4.606, 4.435, -5.357], [6.15, 1.777, -5.343], [7.69, 4.436, -5.365], [4.611, 0.886, -4.721], [6.15, 3.556, -4.721], [1.542, 0.889, -4.723], [3.072, 3.558, -4.715], [4.614, 0.888, -2.832], [6.152, 3.552, -2.832], [1.538, 0.888, -2.832], [3.076, 3.552, -2.832], [0.0, 0.0, -2.209], [7.69, 2.664, -2.209], [6.152, 5.327, -2.209], [4.614, 2.664, -2.209], [0.0, 0.0, -0.315], [7.69, 2.664, -0.315], [6.152, 5.327, -0.315], [4.614, 2.664, -0.315], [4.614, 0.888, 0.315], [6.152, 3.552, 0.315], [1.538, 0.888, 0.315], [3.076, 3.552, 0.315], [4.614, 0.888, 2.203], [6.152, 3.552, 2.203], [1.538, 0.888, 2.203], [3.076, 3.552, 2.203], [3.076, 1.776, 2.826], [4.614, 4.44, 2.826], [6.152, 1.776, 2.826], [7.69, 4.44, 2.826], [3.076, 1.776, 4.699], [4.626, 4.447, 4.727], [6.138, 1.783, 4.727], [7.69, 4.425, 4.727], [4.591, 0.873, 5.337], [6.151, 3.552, 5.401], [1.535, 0.915, 5.337], [3.1, 3.54, 5.338], [4.564, 0.851, 7.215], [1.529, 0.95, 7.215], [3.132, 3.528, 7.215], [6.151, 3.552, 7.333], [-0.0, 0.0, 7.723], [2.977, 0.022, 7.913], [4.644, 2.569, 7.914], [1.604, 2.738, 7.914], [-0.0, 0.0, 9.533], [2.609, 0.265, 9.837], [4.618, 2.128, 9.838], [1.999, 2.936, 9.838], [6.151, 3.553, 10.904], [0.85, 1.329, 11.207], [4.574, 0.072, 11.207], [3.8, 3.926, 11.207], [3.074, 1.775, 12.026], [7.709, 3.572, 12.683], [5.387, 2.193, 12.68], [5.35, 4.89, 12.685], [-0.003, 0.001, 13.209], [3.855, 0.452, 13.962], [3.831, 3.116, 13.963], [1.535, 1.762, 13.961], [6.152, 3.552, 14.604], [1.519, -0.008, 15.268], [5.393, 1.324, 15.266], [2.306, 4.014, 15.266], [3.074, 1.777, 15.932], [6.914, 4.876, 16.589], [4.62, 3.556, 16.582], [6.915, 2.223, 16.592], [-0.006, 0.002, 17.259], [4.604, 1.786, 17.918], [2.299, 3.107, 17.916], [2.313, 0.446, 17.912], [6.149, 3.555, 18.574], [0.77, 1.326, 19.231], [4.596, 0.004, 19.232], [3.844, 4.001, 19.226]]}}], "notes_on_the_results": {"notes": ["the search could add or remove atoms at the chemical potentials given, as if from a reservoir, and the interface energy includes what that gained; had the two crystals been their only source, with pure elements left over, the same cells would give 3.05 J/m², or less if those elements reacted in turn"]}, "run_times": ["structure search with the learned potential PET-MAD (109 atoms): 601 s on 16 vCPUs (Intel Xeon).", "r²SCAN relaxation in our DFT code (109 atoms): 199 s on 16 vCPUs (AMD EPYC).", "r²SCAN single point in our DFT code (109 atoms): 484 s on 16 vCPUs (AMD EPYC)."]}